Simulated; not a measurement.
{"formula": "Rh2AuIn4", "space_group": "R-3m", "property": "optical response and colour of a metal", "method": {"name": "r²SCAN", "program": "dft", "known_error": "In our tests on 21 metals, its reflectance near 633 nm missed the measured one by 4 percentage points in the median, but by 19 to 28 in copper, TiN and AuAl₂, and in an earlier test by 38 in VN."}, "notes": ["The spectrum is that of independent particles, without local fields or spin–orbit coupling. The free electrons' damping isn't calculated, but taken as 0.1 eV. The transitions between bands are smeared by 0.1 eV, and their lifetimes, which would smooth peaks and dips, are left out.", "A reflectance is a flat surface's at normal incidence, and the colour is that of its mirror reflection in daylight. They and ε are means over polarisations. The film is free-standing and has that mean ε, and the sunlight is AM1.5G. The sphere is far smaller than the wavelength, and a value for a range is a mean over photon energy.", "The lowest plasmon is taken as the first energy at which ε₁ rises through zero with an ε₂ under 2, or under 5 if that zero is sharp. The strongest peak of energy loss can lie far higher. Over 8 eV ε₁ often grazes zero, so the plasmon can be many eV wide, and another zero could have counted. Its energy hasn't been tested against measurement."], "structure": {"cell": {"a": 4.194, "c": 28.955}, "sites": [["Rh", "6c", 0, 0, 0.0967], ["Au", "3a", 0, 0, 0], ["In", "6c", 0, 0, 0.196], ["In", "6c", 0, 0, 0.3877]], "relaxed_in": "r²SCAN", "starting_structure": "a calculated one from the Alexandria database"}, "values": {"unscreened_plasma_energy_of_free_electrons_eV": 5.09, "least_unscreened_plasma_energy_over_polarisations_eV": 4.27, "polarisation_of_plasmon_and_onset": "across c", "lowest_plasmon_eV": 12.09, "interband_onset_eV": null, "reflectance_percent": {"450 nm": 55, "550 nm": 63, "633 nm": 62, "650 nm": 63}, "permittivity_at_633_nm": {"ε1": -7.1, "ε2": 16}, "interband_ε2": {"0.5 eV": 97, "0.75 eV": 59, "1 eV": 35, "1.25 eV": 20, "1.5 eV": 19, "2 eV": 16, "3 eV": 10, "5 eV": 6.3}, "plasmonic_quality_−ε1/ε2_at_633_nm": 0.43, "colour_CIELAB": {"L*": 83, "a*": -3, "b*": 6, "C*": 7}, "sunlight_absorbed_by_an_opaque_piece_percent": 33, "daylight_through_a_10_nm_film_percent": 27, "width_of_hyperbolic_range_eV": 0.0, "absorption_of_a_small_sphere_in_water_um2_per_um3": {"400 to 700 nm": 20, "700 to 1350 nm": 5.4}, "mean_interband_ε2_from_800_to_2500_nm": 41}, "ground_state": {"method": "r²SCAN", "program": "dft", "energy_above_hull_meV_per_atom": 110, "magnetic_order": "none"}, "notes_on_the_results": {"notes": ["The free electrons' plasma energy is 5.09 eV (5.4 across c and 4.3 along c). The plasmon is given for light polarised across c, where the crystal conducts best. With the transitions between bands, the lowest plasmon lies at 12.09 eV, where that polarisation's ε₁ rises through zero and ε₂, with the free electrons' part, is 1.3.", "For light polarised across c, the ε₂ of the transitions between bands is already over 1 at 0.3 eV, the lowest energy that is looked at, so no onset is given. A clear window, in which it stays under 1 just above the plasmon, is looked for only where the plasmon lies under 5 eV.", "At 633 nm, by axis, ε is −13 + 15i across c and 4.5 + 18i along c. Depending on the polarisation, it reflects 69% across c and 49% along c, a contrast of 21 points by the unrounded values.", "The absorption of a small sphere of it in water has no strong, clear peak between 0.5 and 5 eV, but rises to 82 μm² per μm³ by 5 eV. The sphere's plasmon needs ε₁ near −3.5 and a small ε₂.", "From 1.54 eV to 2.28 eV, ε₁ is negative for one polarisation and positive for another. But to count as hyperbolic it has to be larger in size than ε₂ in both, and no such range is 0.05 eV wide. Within that stretch it comes nearest at 1.76 eV, where ε is −15 + 19i across c and 4.9 + 15i along c."]}, "run_times": {"this_property": ["r²SCAN single point with independent-particle optics (7 atoms, 512 k-points, 108 bands, k·p interpolation between the k-points): 2.1 min on 4 vCPUs (Intel Xeon)."]}}